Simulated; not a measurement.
{"formula": "Na3Li2NpO6", "space_group": "C2/m", "property": "effective masses", "method": {"name": "r²SCAN without spin–orbit coupling or phonons, as the bare bands' conductivity masses, averaged over each edge's carriers at 300 K", "program": "The DFT code and BoltzTraP2 26.3.1"}, "notes": ["A carrier's mass is the harmonic mean over directions.", "The distance to the next band is the least at one k-point, among the states within 0.1 eV of the edge.", "Values are capped at 50 mₑ. A heavier mass is only rough, and the interpolation's noise can make it far too light.", "In reality an actinide's 5f bands are much changed by spin–orbit coupling and by correlation, which are left out, so the figures for any edge that is made of them are only a rough guide.", "Coordinates of k are in the reciprocal axes of the conventional cell.", "The remaining notes are on the crystal's structure and ground state.", "Where empty 5f levels set the gap, that in r²SCAN can be far narrower than a hybrid functional's, and we haven't tested it against measurement.", "With spin–orbit coupling a gap in r²SCAN is usually too narrow, so it needn't be nearer the real one than the gap without."], "caution": "Some of these results are doubtful; see the notes after them.", "values": {"electron_mass_mₑ": "over 50", "electron_masses_by_direction_mₑ": {"at 12° from [10−1]": "over 50", "along b": "over 50", "at 15° from [101]": "over 50"}, "electron_density_of_states_mass_mₑ": "over 50", "conduction_bottom_at": "zone-boundary point k = (0, 1, 0.5)", "distance_to_the_next_conduction_band_eV": 0.86, "hole_mass_mₑ": 3.9, "hole_masses_by_direction_mₑ": {"at 12° from [10−1]": 2.2, "along b": 6.4, "at 9° from [101]": 6.8}, "hole_density_of_states_mass_mₑ": 8.3, "effective_density_of_valence_states_at_300_K_per_cm3": 6e+20, "valence_top_at": "near k = (0.42, 0.03, −0.39)", "distance_to_the_next_valence_band_eV": 0.06}, "structure": {"cell": {"a": 5.406, "b": 9.414, "c": 5.632, "beta": 108.13}, "sites": [["Na", "2a", 0, 0, 0], ["Na", "4g", 0, 0.3195, 0], ["Li", "4h", 0, 0.1681, 0.5], ["Np", "2d", 0, 0.5, 0.5], ["O", "4i", 0.2663, 0, 0.7142], ["O", "8j", 0.2263, 0.3458, 0.7125]], "relaxed_in": "r²SCAN", "starting_structure": "a calculated one from the Alexandria database"}, "ground_state": {"method": "r²SCAN", "program": "dft", "energy_above_hull_meV_per_atom": 8, "magnetic_order": "none"}, "notes_on_the_results": {"notes": ["The conduction band comes within 0.02 eV of its bottom at a point near k = (0.42, 0.03, −0.39) too.", "Electrons, whose edge lies at the zone-boundary point k = (0, 1, 0.5): 430 mₑ at 12° from [10−1], 690 along b and 730 at 15° from [101], with a harmonic mean of 580. Their band comes within 0.02 eV of that edge at a point near k = (0.42, 0.03, −0.39), where the gap counts as direct. Their density-of-states mass, with all bands and valleys, is 52 mₑ. At the edge's own wavevector, the next band lies 1.00 eV higher. Among the states within 0.1 eV of the edge, that vertical distance falls to about 0.86 eV.", "The gap of these bands, 1.39 eV, is well under HSE06's with spin–orbit coupling, 2.87, so their edges may be other states than the real ones, or have other shapes."], "on_the_method": {"known_error": "We have no test on bands as narrow as its electrons' and holes', whose masses depend strongly on the functional, and whose real carriers often hop as small polarons."}}, "run_times": {"this_property": ["r²SCAN single point with band energies, 5 runs (12 atoms, 80 k-points): from 5 s (bands at 263 k-points) to 13 s (bands at 320 k-points) on 16 vCPUs, summing to 44 s.", "r²SCAN single point with band energies (12 atoms, 80 k-points, bands at 1 k-point): 9 s on 4 vCPUs (Intel Xeon).", "BoltzTraP2, band interpolation and Boltzmann transport (12 atoms, 5 bands, 645 irreducible k-points): 11 s on 4 vCPUs (AMD EPYC).", "Together these used 13 vCPU-minutes."]}}